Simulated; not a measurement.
{"formula": "Sc2FeRu2Rh3B2", "space_group": "Pbam", "property": "magnetic ground state among collinear orders", "method": {"name": "r²SCAN", "program": "dft", "known_error": "On metals of V to Ni other than oxides and halides in our tests, it told rightly whether a magnet has a net moment or is an antiferromagnet in 82 of 96, made strong magnets' net moments 14% too large on average, and gave moments to 13 of 22 that have no magnetic order. Its competing phases and elements may have used any of our builds. Put on one zero, their energies agreed within 0.13 meV per atom in nine of ten, but about one magnetic run in fifty ended in another state."}, "notes": ["The moments are spins alone, and a site's is that within a sphere whose radius is about 0.4 of its atom's shortest bond.", "A label such as Rh2 counts that element's sites, in the structure's order.", "r²SCAN puts the magnetic metals Cr, Fe and Co too low in energy beside many of their compounds, so one that has been made can seem unstable, most of all where that element is among its competing phases.", "Plain r²SCAN's moments in the antiferromagnetic metals that we tested were about right where the measured ones are large, but 1 to 2 μB too high where those are about 2 μB or less. Plain r²SCAN also gives moments, small or large, to many metals that have no magnetic order."], "caution": "Some of these results are doubtful; see the notes after them.", "values": {"magnetic_order": "antiferromagnetic", "kind_of_order_is_decided_in_this_method": true, "net_moment_μB_per_formula_unit": 0.0, "site_moments_μB": {"Fe": [3.32, -3.32], "Ru": [0.16, -0.16], "Rh2": [0.22, -0.22]}, "list_of_orders": [{"order": "the ground state's order (spins opposed in none of the Fe–Fe pairs at 3.01 Å and all at 6.57 Å)", "energy_meV_per_magnetic_atom": -6.6}, {"order": "spins opposed in none of the Fe–Fe pairs at 3.01 Å and half at 6.57 Å", "energy_meV_per_magnetic_atom": -5.6}, {"order": "parallel spins", "energy_meV_per_magnetic_atom": 0}, {"order": "spins opposed in all of the Fe–Fe pairs at 3.01 Å and all at 6.57 Å", "energy_meV_per_magnetic_atom": 80}]}, "measured": ["Measured on Sc2FeRu2Rh3B2 (phase not stated): saturation moment per atom 0.3 μB (4 K, at 2 T)."], "structure": {"cell": {"a": 9.233, "b": 9.325, "c": 3.024}, "sites": [["Sc", "4g", 0.1756, 0.3236, 0], ["Fe", "2a", 0, 0, 0], ["Ru", "4h", 0.0699, 0.7853, 0.5], ["Rh", "2d", 0, 0.5, 0.5], ["Rh", "4h", 0.2165, 0.0706, 0.5], ["B", "4g", 0.121, 0.631, 0]], "relaxed_in": "r²SCAN", "starting_structure": "a calculated one from the Materials Project"}, "ground_state": {"method": "r²SCAN", "program": "dft", "energy_above_hull_meV_per_atom": 21}, "notes_on_the_results": {"notes": ["By their coarse meshes of k-points, the list's energies can be several meV off.", "Spins are parallel out to 6.05 Å, and opposed in all of the Fe–Fe pairs at 6.56 Å and in all at 7.22 Å. The spins form alternating (010) layers, 4.7 Å apart.", "This is the lowest state found from ten collinear starts. The list's distances and energies, per Fe, are from rougher runs with fewer k-points, on the structure relaxed from parallel spins. With the two compared states relaxed and with the full k-points, this state lies 9.1 meV per Fe below parallel spins. The list leaves out further states, from +97 up."]}}